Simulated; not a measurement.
{"title": "Hf dissolved in Os", "series": ["Guests in Os, on the host's site", "Hf in elemental metals, on the host's site"], "method": "Plane-wave PAW DFT in our DFT code, in a neutral periodic cell of the ideal crystal, of fixed size, at 0 K, with no zero-point energy or spin–orbit coupling. The learned potential PET-OMat-S 1.0 proposed starting structures, and gives none of the values. r²SCAN relaxed them with quicker settings: a 3×3×2 k-mesh, a smearing of 0.2 eV, coarser grids, larger cores for a host's late metals, and plane waves that fade out around 390 eV. r²SCAN's energies are single points at those structures, on a 6×6×5 mesh (interpolated from a coarser one) with that cutoff at 570 eV and a search for lower electronic and magnetic states, and are extrapolated from a smearing of 0.1 eV to none. PBEsol, RPBE and optB86b-vdW gave single points on the coarse mesh, with spin only where r²SCAN has moments and with those structures stretched to each one's own lattice, and take r²SCAN's correction for the mesh.", "definitions": "A solution energy is that of putting one guest atom in the crystal, and is positive where that costs energy. The guest comes from hexagonal close-packed Hf. A removed host atom joins the host. A relaxation volume is by how much the defect would swell the crystal at a fixed shape (which the bulk modulus also assumes), from the cell's pressure. The strain energy is roughly what that swelling would take off the solution energy, and hasn't been taken off. A route's highest saddle includes the making of any vacancy, and so is its activation energy in equilibrium, along its easiest direction. Routes and sites that aren't listed aren't compared, and may be lower.", "known_errors": "These solution energies haven't been checked against measurements. In metals, solutes' activation energies by vacancies were on average 6% off the measured ones, and their differences 74%. That misses our mark for the differences. In tests, a final mesh 1.6 times as dense moved 9 solution energies by 0.03 eV on average (0.9% of their size, and 0.06 eV at most). Cells of twice the size moved 15 solution energies by 0.05 eV on average (1.4% of their size, and 0.19 eV at most). VASP in our DFT code's place moved 9 solution energies by 0.01 eV on average (0.3% of their size, and 0.03 eV at most).", "host": {"name": "Os", "structure": "hexagonal close-packed", "space_group": "P6_3/mmc (194)", "r²SCAN lattice constants, Å": [2.738, 2.738, 4.318], "r²SCAN bulk modulus, GPa": 427, "supercell": "96 sites, at least 10.95 Å from their images"}, "sites": {"on the Os site": {"solution energy, eV": {"r²SCAN": -0.43, "PBEsol": -0.28, "RPBE": -0.28, "optB86b-vdW": -0.43}, "agreement": "r²SCAN, PBEsol, RPBE and optB86b-vdW put it from -0.43 to -0.28 eV, a spread of 35% of r²SCAN's value.", "in r²SCAN": {"guest's nearest atoms' distances, Å": {"Os": [2.73, 2.73, 2.73, 2.73, 2.73, 2.73, 2.79, 2.79, 2.79, 2.79, 2.79, 2.79]}, "guest's Bader charge, e": 1.7, "guest's Bader volume, Å³": 10.6, "guest's moment, μB": 0.0, "relaxation volume, Å³": 5.4, "those distances in the perfect crystal, Å": {"Os": [2.68, 2.68, 2.68, 2.68, 2.68, 2.68, 2.74, 2.74, 2.74, 2.74, 2.74, 2.74]}, "guest's distance from the site, Å": 0.0, "largest move of a host atom, Å": 0.05, "strain energy of the fixed cell, eV": 0.03, "atoms around the guest (x y z from it, Å)": "Os -1.40 -0.81 -2.20; Os 1.40 -0.81 2.20; Os 1.40 -0.81 -2.20; Os 0.00 1.61 -2.20; Os -1.40 -0.81 2.20; Os 0.00 1.61 2.20; Os 1.39 -2.42 0.00; Os 1.40 2.41 0.00; Os -2.79 0.01 0.00; Os -1.39 -2.42 0.00; Os 2.79 0.01 0.00; Os -1.40 2.41 0.00"}}}, "compared": {"each route's highest saddle over the guest on its lowest site, eV": {"by vacancies": {"r²SCAN": 6.04, "PBEsol": 6.28, "RPBE": 5.63, "optB86b-vdW": 5.98}}}, "run_times": ["r²SCAN relaxation of the perfect supercell, in our DFT code (96 atoms): 90 s on 16 vCPUs (AMD EPYC).", "r²SCAN single points at the full cutoff, on the fine mesh with a search for lower electronic states, and on the coarse mesh, in our DFT code (96 atoms): 1,762 s on 16 vCPUs (AMD EPYC).", "single points in PBEsol, RPBE, optB86b-vdW, in our DFT code (96 atoms): 238 s on 8 vCPUs (AMD EPYC).", "relaxations of a reference crystal or molecule in each functional, in our DFT code, 4 runs (2 atoms): 12 to 38 s each on 8 vCPUs (AMD EPYC).", "a search for single sites' forms with the learned potential PET-OMat-S 1.0, which only proposes structures (96 atoms): 45 s on 4 vCPUs (AMD EPYC).", "r²SCAN relaxations of one site, in our DFT code (96 atoms): 230 s on 8 vCPUs (AMD EPYC 9755).", "r²SCAN single points at the full cutoff, on the fine mesh with a search for lower electronic states, and on the coarse mesh, in our DFT code (96 atoms): 48 s on one H100.", "single points in PBEsol, RPBE, optB86b-vdW, in our DFT code (96 atoms): 13 s on one H100."]}